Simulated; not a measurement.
{"formula": "Ti5Co4Ga", "space_group": "P4/mmm", "property": "magnetocrystalline anisotropy and orbital moments", "method": {"name": "r²SCAN with spin–orbit coupling, in the projected form, by second variation, summed by tetrahedra", "program": "dft", "known_error": "On 20 ferromagnetic metals in our tests, given their measured structures and orders, it had the measured easy direction for 16 and the anisotropy constant within a factor of two for 10, but another order can reverse its sign. r²SCAN has no unique form for spins that can tilt. On 60 random magnets with small cells, in the DFT code but with smearing, older PAW data and coarser k-meshes, the spin–orbit part in its multicollinear form, which we trust less, differed from the projected form's by a median of 21%, and had the other sign for 6. In the projected form, second variation came within 10% of self-consistent runs for 56 of the 58 of those that had both."}, "notes": ["The anisotropy is for 0 K, and includes the dipolar energy. We haven't tested the orbital moments against measurements.", "An element's sites are numbered as they come in the structure.", "The remaining notes are on the crystal's structure and ground state.", "r²SCAN puts the magnetic metals Cr, Fe and Co too low in energy beside many of their compounds, so one that has been made can seem unstable, most of all where that element is among its competing phases.", "r²SCAN can give a metal moments that are too large, or that the real one lacks, and can choose the wrong order."], "values": {"anisotropy_constant_MJ_per_m3": -0.031, "anisotropy_energy_meV_per_magnetic_atom": -0.0067, "easy_plane_at_right_angles_to": "c", "direction_is_clear_of_the_k_point_error": true, "field_that_turns_it_out_of_the_plane_T": 0.2, "spin_magnetisation_T": 0.4, "orbital_moments_μB": {"spins along c": {"Ti1": -0.012, "Ti2": -0.012, "Ti3": 0.003, "Co1": 0.043, "Co2": 0.044}, "spins along a": {"Ti1": -0.012, "Ti2": -0.012, "Ti3": 0.001, "Co1": 0.042, "Co2": 0.046}}}, "structure": {"cell": {"a": 3, "c": 15.337}, "sites": [["Ti", "1a", 0, 0, 0], ["Ti", "2g", 0, 0, 0.1943], ["Ti", "2g", 0, 0, 0.3883], ["Co", "2h", 0.5, 0.5, 0.0963], ["Co", "2h", 0.5, 0.5, 0.2903], ["Ga", "1d", 0.5, 0.5, 0.5]], "relaxed_in": "r²SCAN", "starting_structure": "a calculated one from the Alexandria database"}, "ground_state": {"method": "r²SCAN", "program": "dft", "energy_above_hull_meV_per_atom": 23, "magnetic_order": "ferromagnetic"}, "notes_on_the_results": {"notes": ["Spin–orbit coupling is added to the collinear state by second variation. In r²SCAN the spin moments within atomic spheres are Ti1 −0.30, Ti2 −0.28, Ti3 0.23, Co1 1.41, Co2 1.53 μB.", "The spins lie in the plane at right angles to c. Along c they cost 0.0067 meV per magnetic atom more, so K = −0.0311 MJ/m³, to within about 0.0017 from the k-points and how they are summed.", "In meV per magnetic atom, the energy along a less that along c is made of −0.0041 from spin–orbit coupling in second variation with smearing, +0.0004 from removing the smearing and −0.0029 from the dipolar fields between the atoms (without a sample's shape). Half the change in each element's spin–orbit energy is Ti −0.0013, Co +0.0004, Ga −0.0034. That splits what two elements cause together equally between them, and would add up to the first part if second order were exact.", "Orbital moments are means over a site's atoms, projected on orthogonalised (Löwdin) atomic orbitals, in second variation, and positive where parallel to the atom's spin.", "As a magnet it has no easy axis, and so no magnetic hardness.", "The dipolar part is summed over the spin density of the run without spin–orbit coupling. It leaves out each atom's field on itself, taking an atom to be all the points that lie nearest to it.", "In its projected form, r²SCAN sees the spin density only along the direction that is being tested, so a tilt of the spins away from that direction has no exchange field.", "The finest k-mesh has 2,304 points. The directions' energies are summed on it by tetrahedra, which have no smearing but converge more slowly with the k-mesh. The density, the spin and orbital moments and the elements' shares have a Gaussian smearing of 0.1 eV. The PAW data and the cutoff, of 561 eV, are the defaults of the DFT code."]}, "run_times": {"this_property": ["r²SCAN single point (10 atoms, 288 k-points, spin-polarised): 34 s on 4 vCPUs (Intel Xeon).", "NumPy and SciPy, dipolar sum over the spin density: 8 s on 4 vCPUs (Intel Xeon).", "r²SCAN single point with force-theorem magnetic anisotropy, continued from the converged state (10 atoms, 288 k-points, 2,304-point k-mesh for the non-self-consistent bands, spin-polarised): 4.4 min on 4 vCPUs (Intel Xeon).", "Together these used 20 vCPU-minutes."]}}